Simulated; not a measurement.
{"formula": "CaGeO3", "space_group": "I4_1/a", "property": "point defect", "of": {"defect": "Ge vacancy", "site": ["Ge", "4b", 0, 0.25, 0.625]}, "method": {"name": "HSE06 supercell at one k-point, with the atoms held where r²SCAN left them after a search in PBEsol, and corrected for its size", "program": "VASP 6.6.1, with our DFT code for the band gap and the permittivities, and pydefect 0.10.1 for the correction", "known_error": "This sort of defect wasn't checked systematically, but donors' levels deeper than 0.1 eV were 0.3 eV from measured ones on average, and anion vacancies' 0.5 eV; it binds localised holes less deeply than our study in r²SCAN, by up to 2 eV in the widest gaps."}, "notes": ["The remaining notes are on the crystal's structure and ground state.", "The measured crystal that matches it was made under high pressure, and may be only metastable at normal pressure.", "The gap in r²SCAN is typically 20 to 30% too narrow, by our tests."], "caution": "Some of these results are doubtful; see the notes after them.", "values": {"stable_charges": null, "transition_levels": null}, "structure": {"origin_choice": 2, "cell": {"a": 12.519, "c": 12.363}, "sites": [["Ca", "8c", 0, 0, 0], ["Ca", "8e", 0, 0.25, 0.373], ["Ca", "16f", 0.1244, 0.0034, 0.2473], ["Ge", "4a", 0, 0.25, 0.125], ["Ge", "4b", 0, 0.25, 0.625], ["Ge", "8d", 0, 0, 0.5], ["Ge", "16f", 0.1266, 0.0148, 0.7429], ["O", "16f", 0.0305, 0.0666, 0.8292], ["O", "16f", 0.0406, 0.1468, 0.5346], ["O", "16f", 0.0423, 0.4569, 0.3606], ["O", "16f", 0.0677, 0.3332, 0.0331], ["O", "16f", 0.1391, 0.4739, 0.5563], ["O", "16f", 0.1717, 0.0384, 0.0503]], "relaxed_in": "r²SCAN", "starting_structure": "a measured one from the Crystallography Open Database"}, "ground_state": {"method": "r²SCAN", "program": "our DFT code", "energy_above_hull_meV_per_atom": 0, "magnetic_order": "none"}, "notes_on_the_results": {"notes": ["Charges from +2 to −4 were calculated, in a supercell of 80 atoms whose images lie 10.8 Å apart. There, at one mean-value k-point, away from Γ, VASP relaxed 51 defect structures with PBEsol, and then, with r²SCAN, the best at each charge that the defect held. A relaxation stops, often at its first step in the second functional, once it is predicted to gain under 4 meV more in the first or 8 meV in the second, and that gain is counted. One that runs out of steps may have up to 50 meV left. The size correction (after Kumagai and Oba) uses a static permittivity of 10.0 to 10.4 by axis. Of three sites it is on the one that is lowest at a charge of −4, by 1.28 and 5.77 eV in PBEsol. Its other charges were started only there, and on another site its levels may differ. Of the four sites that Ge has, only three were calculated.", "VASP then ran HSE06 on seven of the defect's structures and on the perfect cell, with the atoms held. Those are the states that were stable in r²SCAN or might become so, and the hybrid hasn't tested any other charge. The valence-band top is the perfect cell's highest level, moved by r²SCAN's step from its k-point to the true top, and the gap of 4.6 eV is HSE06's by our DFT code.", "Its levels in HSE06 aren't settled, since not every run finished soundly.", "Counting from the valence-band top, the study from r²SCAN's energies, in the same gap, has (+2/+1) at 1.44 eV; (+1/0) at 1.66 eV; (0/−1) at 2.21 eV; (−1/−3) unsettled at 2.21 eV; (−3/−4) at 3.15 eV. That study's energy at a charge of −3 isn't plain r²SCAN's, whose self-interaction tends to spread a carrier. The trapped hole's energy is taken from its orbital, as calculated in the same structure without that carrier. Not all of that study's levels are settled.", "These further numbers aren't settled. By HSE06's own states, at +2, +1, 0, −1, −3 and −4, (+2/+1) lies 1.70 eV above the valence-band top, (+1/−1) lies 1.96 eV above the valence-band top, (−1/−3) lies 2.05 eV below the conduction-band bottom and (−3/−4) lies 1.89 eV below the conduction-band bottom."]}, "run_times": {"this_property": ["Our DFT code, r²SCAN single point (80 atoms, 16 k-points): 16 s on 16 vCPUs (AMD EPYC).", "Our DFT code, HSE06 single point (80 atoms, 4 k-points): 3.2 min on 32 vCPUs (AMD EPYC).", "Our DFT code, r²SCAN single point with band energies (80 atoms, 3×3×3 k-mesh, bands at 4 k-points): 24 s on 16 vCPUs (AMD EPYC).", "Our DFT code, r²SCAN DFPT Γ-point phonons, permittivity and Born charges with their ground state (80 atoms, 16 k-points, further k-points of its own for the field's response): 5.7 min on 16 vCPUs (AMD EPYC).", "pydefect, finite-size charge corrections, 54 runs: 2 to 3 s each on 4 vCPUs, summing to 2.1 min.", "Its runs, timed or not, include those on the perfect crystal, and the semilocal search for the defect's structures."]}}